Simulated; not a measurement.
{"formula": "TbBi2O4Br", "space_group": "P4/mmm", "property": "point defect", "of": {"defect": "Bi on Tb's site"}, "method": {"name": "HSE06 supercell at one k-point, with the atoms held where r²SCAN left them after a search in PBEsol, and corrected for its size", "program": "VASP 6.6.1, with our DFT code for the band gap and the permittivities, and pydefect 0.10.1 for the correction"}, "notes": ["Charges from +2 to 0 were calculated, in a supercell of 64 atoms whose images lie 11.0 Å apart. There, at one mean-value k-point, away from Γ, VASP relaxed nine defect structures with PBEsol, and then, with r²SCAN, the best at each charge that the defect held. A relaxation stops, often at its first step in the second functional, once it is predicted to gain under 4 meV more in the first or 8 meV in the second, and that gain is counted. One that runs out of steps may have up to 50 meV left. The size correction (after Kumagai and Oba) uses a static permittivity of 16 to 28 by axis.", "Only the nearest neighbours are listed, so longer bonds may be left out.", "The remaining notes are on the crystal's structure and ground state.", "Tb is calculated as trivalent, with its 4f electrons held in the core, so their moment and levels are left out. Its PAW file is pslibrary's, regenerated with an added f projector that was set by agreement with VASP.", "Tb's filled 4f level can really lie above the anions' bands, and narrow the gap greatly.", "The gap in r²SCAN is typically 20 to 30% too narrow, by our tests.", "With spin–orbit coupling a gap in r²SCAN is usually too narrow, so it needn't be nearer the real one than the gap without.", "The ground state's values with spin–orbit coupling are our DFT code's without it, plus the changes that VASP finds in r²SCAN, since our DFT code can't add it with our PAW files that hold 4f electrons in the core."], "caution": "Some of these results are doubtful; see the notes after them.", "structure": {"cell": {"a": 3.886, "c": 9.265}, "sites": [["Tb", "1a", 0, 0, 0], ["Bi", "2h", 0.5, 0.5, 0.2683], ["O", "4i", 0, 0.5, 0.1497], ["Br", "1b", 0, 0, 0.5]], "relaxed_in": "r²SCAN", "starting_structure": "a measured one from the Crystallography Open Database"}, "values": {"host_band_gap_eV": 2.27, "stable_charges": [2, 0], "further_charges_may_be_stable": true, "transition_levels": [{"charges": "+2/0", "above_valence_band_eV": 0.44, "below_conduction_band_eV": 1.84}]}, "ground_state": {"method": "r²SCAN", "program": "our DFT code", "energy_above_hull_meV_per_atom": 0, "magnetic_order_without_4f_moments": "none"}, "notes_on_the_results": {"notes": ["VASP then ran HSE06 on three of the defect's structures and on the perfect cell, with the atoms held. Those are the states that were stable in r²SCAN or might become so, and the hybrid hasn't tested any other charge. The valence-band top is the perfect cell's highest level, moved by r²SCAN's step from its k-point to the true top, and the gap of 2.3 eV is HSE06's by our DFT code. These values leave out spin–orbit coupling, which narrows the ground state's gap by 0.18 eV. The 4f electrons of Tb are held in the core, so any band edge, level or trapping that they would bring is left out.", "As the Fermi level rises through the gap, the defect's charge goes from +2 to 0. (+2/0) lies 0.44 eV above the valence-band top and 1.84 eV below the conduction-band bottom. It takes more than one electron at once, but there the charge +1 lies 0.02 eV higher, so near that a negative U isn't shown. No negative state was found to be stable in the gap.", "Counting from the valence-band top, the study from r²SCAN's energies, in the same gap, has (+2/+1) at 0.52 eV; (+1/0) at 0.60 eV.", "At a charge of +2, it has 8 O at 2.28 Å, where Tb had 8 O at 2.39 Å. At a charge of 0, it has 8 O at 2.45 Å, where Tb had 8 O at 2.39 Å.", "No run was made at a negative charge, since the search stops where PBEsol shows no level of the defect's own for more electrons, so such a state isn't ruled out.", "The remaining notes are on the crystal's structure and ground state.", "The ground state's band edges weren't searched for again with spin–orbit coupling, so its gap with that may be too wide."], "on_the_method": {"known_error": "This sort of defect wasn't checked systematically, but donors' levels deeper than 0.1 eV were 0.3 eV from measured ones on average, and anion vacancies' 0.5 eV."}}, "run_times": {"this_property": ["Our DFT code, r²SCAN single point, 2 runs (8 atoms): 11 s (72 k-points) and 13 s (256 k-points) on 4 vCPUs (Intel Xeon).", "Our DFT code, HSE06 single point with band energies (8 atoms, 72 k-points, bands at 2 k-points): 33 s on 16 vCPUs (Intel Xeon).", "Our DFT code, r²SCAN single point with band energies (8 atoms, 128 k-points, bands at 4 k-points): 14 s on 4 vCPUs (Intel Xeon).", "Our DFT code, r²SCAN DFPT Γ-point phonons, permittivity and Born charges with their ground state (8 atoms, 100 k-points, 400-point k-mesh for the field's response in a reduced basis, 1,176-point k-mesh for the sum of the electric susceptibility): 80 s on 16 vCPUs (AMD EPYC).", "pydefect, finite-size charge corrections, 9 runs: 1 to 2 s each on 4 vCPUs (AMD EPYC), summing to 17 s.", "Its runs, timed or not, include those on the perfect crystal, and the semilocal search for the defect's structures."]}}